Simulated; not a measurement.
{"defect": "a vacancy of N", "place": "4.2 Å into the GaN from interface 1, the Ga face, (0001), of GaN under Al₀.₅Ga₀.₅N", "stack": "Al₀.₅Ga₀.₅N on GaN(0001)", "series": ["the N vacancy in a stack of Al₀.₅Ga₀.₅N on GaN(0001), by its depth at interface 1, the Ga face, (0001), of GaN under Al₀.₅Ga₀.₅N"], "model": "The clean cell has 320 atoms and is 12.7 × 11.0 Å in the plane. It repeats 13 Å of GaN and 13 Å of Al₀.₅Ga₀.₅N, with no vacuum. The cell is a coherent (0001) superlattice of 13 Å of GaN and 13 Å of Al₀.₅Ga₀.₅N, with GaN's r²SCAN lattice constant in the plane (a = 3.184 Å). The Al₀.₅Ga₀.₅N is stretched by 1.3%. An alloy is ordered, so that each site's four neighbours have their sublattice's mean composition, and its band edges differ somewhat from a random one's. The stack has no carriers to screen its interfaces' polarisation charges, so each layer has a field, and there is no electron gas. It was built from the ideal lattices, and r²SCAN relaxed its atoms and its period.", "method": "Plane-wave PAW DFT in our DFT code, with waves that fade out about a cutoff of 510 eV and end at 561, the one k-point (¼, ¼, ¼) and 0.01 eV of Gaussian smearing. The meta-GGA r²SCAN and the screened hybrid HSE06 each relaxed all the atoms, at a fixed lattice. The learned potential PET-MAD, which knows no charge, relaxed 86 starts near this site and proposed 28 forms. Rough neutral single points, and then the relaxed states' orbitals, suggested which charges could be stable with the Fermi level between about -0.3 and 3.5 eV on HSE06's scale below. No charge past ±4 was tried, nor past ±2 in a cell that differs from the clean one only by an O atom or an added H. r²SCAN relaxed the likeliest forms, and some that were built by rule, with the charge +3, +2, +1, 0, −1, −2, −3 or −4. In each charge that it held, it also relaxed any new form among the lowest two that another learned potential found from those forms and 32 or more distortions. That search had two rounds, whose starts and forms are counted together, repeats included. The second had more and other distortions, and handed up to twice as many forms to r²SCAN. HSE06 relaxed the lowest of them and further starts, with the charge +3, +2, +1, 0, −1 or −2. Each charge's lowest state was then solved again, in every functional, with a free spin and a search for lower electronic states. A charge counts only if it stays at the defect. Its periodic images are removed by this study's own solution of Komsa and Pasquarello's model, with a Gaussian charge and a fitted dipole between layers of calculated permittivity, lined up at the far atoms. As a check, HSE06 relaxed each state again in a cell of twice the area, without that search. A layer's band edges are calculated apart, in the same functional on a k-mesh, and lined up by the potential at its inner atoms. They are the bulk material's, and lack a thin layer's confinement, though a monolayer's are those of the lone sheet. A crystal's have r²SCAN's shift from spin–orbit coupling, which nothing else has, and a glass's lie in the tails of its bands. No energy has vibrations or temperature.", "known_errors": "Against 10 measured levels of dangling bonds at Si and SiC under SiO₂, HSE06 was 0.58 eV off on average (28% of the gap). That failed our check, as it did no better between like cases than predicting no change. On Si its +1/0 levels were on average 0.31 eV too low (28%), and its 0/−1 levels 0.13 eV too high (12%). On SiC those of a C adatom over a second-layer C, which may not be the measured centre, were 2.01 eV too high (62%). Against 46 measured levels of main-group defects in bulk crystals, placed in the middle of such stacks' channels, HSE06 gave a value for 43, and was 0.13 eV off on average (7% of the gap). That missed our marks, but beat predicting no change between like cases. Against 24 measured levels of transition metals placed likewise, HSE06 was 0.18 eV off on average (13% of the gap). That passed our check. Against 7 measured valence offsets of heterojunctions, HSE06 was 0.12 eV off on average (23% of their size). That missed our marks, but beat predicting no change between like cases. HSE06's isotropic hyperfine couplings were a median of 22% from 9 measured ones. That missed our marks, but beat predicting no change between like cases. A 4×4 k-mesh moved r²SCAN's formation energies of seven defects by up to 0.03 eV (about 1%) in a stack on Si that is 12 Å wide, and a Si vacancy's by 0.18 eV (about 5%) in one of 11 Å. The search for forms had one round unless the method says two, and it can miss a lower one, above all in a glass. After one round, a harder search put some charge over 0.1 eV lower in r²SCAN in 18 of 70 random defects, by 0.55 eV on average (19% of those formation energies) and up to 1.3. After two, a third round did so in 8 of 50 others, by 0.47 eV on average (23% of those formation energies) and up to 1.0. A state with fewer than two unpaired electrons had our DFT code's light search for lower electronic states, and its standard one lowered none of 180 such states. In 139 defects, VASP's r²SCAN levels on the same structures differed by 0.02 eV on average (0.8% of the first layer's HSE06 gap).", "conventions": "Edges, levels and orbitals count from each functional's own valence edge of GaN, where that layer comes nearest to the defect. A formation energy has the Fermi level there, and exchanges atoms with N₂ molecules. Atoms keep their numbers in the clean stack. The near atoms' places count from the defect's centre, with z across the layers. Each is at its periodic image nearest that, so a bond may cross the cell's edge. An IAO charge is an atom's charge in our DFT code's intrinsic atomic orbitals. A distortion includes any shift of whole layers against each other, which so small a cell can exaggerate.", "the_site_in_the_clean_stack_in_HSE06": {"atoms": [{"atom": "N99", "bonds_angstrom": ["Ga 1.945", "Ga 1.945", "Ga 1.945", "Ga 1.960"], "bond_angles_degrees": [108.9, 109.0, 109.0, 109.9, 110.0, 110.0], "iao_charge": -0.85}], "distances_between_its_neighbours_angstrom": [3.18, 3.18, 3.18, 3.18, 3.19, 3.19]}, "band_edges_eV": {"HSE06": {"GaN": {"valence": 0.0, "conduction": 3.21}, "Al₀.₅Ga₀.₅N": {"valence": -0.44, "conduction": 3.71}}, "HISS": {"GaN": {"valence": 0.0, "conduction": 4.06}, "Al₀.₅Ga₀.₅N": {"valence": -0.49, "conduction": 4.57}}, "TASK": {"GaN": {"valence": 0.0, "conduction": 3.11}, "Al₀.₅Ga₀.₅N": {"valence": -0.46, "conduction": 3.71}}, "r²SCAN": {"GaN": {"valence": 0.0, "conduction": 2.36}, "Al₀.₅Ga₀.₅N": {"valence": -0.43, "conduction": 2.93}}, "G₀W₀ from HSE06, in the bulk crystal, on HSE06's scale, with no like correction to the defect's levels": {"known_error": "G₀W₀'s edges aren't shown to be better than the hybrids'. It has no vertex terms or vibrations, its gap of Si is 1.41 eV, or 26% over the 1.12 measured at room temperature, and a start from r²SCAN made seven crystals' gaps 6 to 15% narrower.", "GaN": {"valence": -0.8, "conduction": 3.11}, "Al₀.₅Ga₀.₅N": {"valence": -1.3, "conduction": 3.69}}}, "lowest held charges as the Fermi level rises through the gap of GaN": {"HSE06": ["+3", "+1", "0", "−1"], "HISS": ["+3", "+1", "0", "−1"], "TASK": ["+1", "0", "−1"], "r²SCAN": ["+1"]}, "charge_transition_levels": [{"charges": "+3/+2", "eV": {"HSE06": 0.52, "HISS": 0.93, "TASK": 0.05, "r²SCAN": -0.07}, "against GaN": {"in the gap": ["HSE06", "HISS", "TASK"], "under the valence edge": ["r²SCAN"]}, "in_HSE06": {"both_charges_can_be_the_lowest": false, "mass_weighted_distortion_angstrom_root_u": 3.9, "from the edges of GaN, eV": {"over_valence": 0.52, "under_conduction": 2.7}, "from the edges of Al₀.₅Ga₀.₅N, eV": {"over_valence": 0.95, "under_conduction": 3.2}, "at the fixed atoms of charge +3": {"vertical_level_eV": 1.47, "relaxation_energy_eV": 0.95}, "at the fixed atoms of charge +2": {"vertical_level_eV": -0.34, "relaxation_energy_eV": 0.86}, "eV in a cell of twice the area": 0.5}}, {"charges": "+3/+1", "eV": {"HSE06": 0.47, "HISS": 0.9, "TASK": -0.03, "r²SCAN": -0.09}, "against GaN": {"in the gap": ["HSE06", "HISS"], "under the valence edge": ["TASK", "r²SCAN"]}, "in_HSE06": {"both_charges_can_be_the_lowest": true, "mass_weighted_distortion_angstrom_root_u": 7.6, "from the edges of GaN, eV": {"over_valence": 0.47, "under_conduction": 2.74}, "from the edges of Al₀.₅Ga₀.₅N, eV": {"over_valence": 0.9, "under_conduction": 3.24}, "eV in a cell of twice the area": 0.45}}, {"charges": "+2/+1", "eV": {"HSE06": 0.42, "HISS": 0.87, "TASK": -0.12, "r²SCAN": -0.11}, "against GaN": {"in the gap": ["HSE06", "HISS"], "under the valence edge": ["TASK", "r²SCAN"]}, "in_HSE06": {"both_charges_can_be_the_lowest": false, "mass_weighted_distortion_angstrom_root_u": 3.6, "from the edges of GaN, eV": {"over_valence": 0.42, "under_conduction": 2.79}, "from the edges of Al₀.₅Ga₀.₅N, eV": {"over_valence": 0.86, "under_conduction": 3.29}, "at the fixed atoms of charge +2": {"vertical_level_eV": 1.36, "relaxation_energy_eV": 0.94}, "at the fixed atoms of charge +1": {"vertical_level_eV": -0.35, "relaxation_energy_eV": 0.77}, "eV in a cell of twice the area": 0.4}}, {"charges": "+1/0", "eV": {"HSE06": 3.11, "HISS": 3.62, "TASK": 2.69, "r²SCAN": 2.44}, "against GaN": {"in the gap": ["HSE06", "HISS", "TASK"], "over the conduction edge": ["r²SCAN"]}, "in_HSE06": {"both_charges_can_be_the_lowest": true, "mass_weighted_distortion_angstrom_root_u": 3.2, "from the edges of GaN, eV": {"over_valence": 3.11, "under_conduction": 0.11}, "from the edges of Al₀.₅Ga₀.₅N, eV": {"over_valence": 3.54, "under_conduction": 0.61}, "at the fixed atoms of charge +1": {"vertical_level_eV": 3.76, "relaxation_energy_eV": 0.66}, "at the fixed atoms of charge 0": {"vertical_level_eV": 2.29, "relaxation_energy_eV": 0.82}, "eV in a cell of twice the area": 3.11}}, {"charges": "0/−1", "eV": {"HSE06": 3.16, "HISS": 3.67, "TASK": 2.72, "r²SCAN": 2.58}, "against GaN": {"in the gap": ["HSE06", "HISS", "TASK"], "over the conduction edge": ["r²SCAN"]}, "in_HSE06": {"both_charges_can_be_the_lowest": true, "mass_weighted_distortion_angstrom_root_u": 3.0, "from the edges of GaN, eV": {"over_valence": 3.16, "under_conduction": 0.05}, "from the edges of Al₀.₅Ga₀.₅N, eV": {"over_valence": 3.6, "under_conduction": 0.55}, "at the fixed atoms of charge 0": {"vertical_level_eV": 3.88, "relaxation_energy_eV": 0.71}, "at the fixed atoms of charge −1": {"vertical_level_eV": 2.4, "relaxation_energy_eV": 0.76}, "eV in a cell of twice the area": 3.18}}], "U = E(q+1) + E(q−1) − 2E(q), in eV, by q": {"+2": {"HSE06": -0.09, "HISS": -0.06, "TASK": -0.17, "r²SCAN": -0.04}, "+1": {"HSE06": 2.68, "HISS": 2.75, "TASK": 2.81, "r²SCAN": 2.55}, "0": {"HSE06": 0.06, "HISS": 0.05, "TASK": 0.04, "r²SCAN": 0.15}}, "charge_states": [{"charge": "+3", "formation_energy_eV": {"HSE06": 0.14, "HISS": -0.71, "r²SCAN": 2.01}, "in_HSE06": {"net_spin_moment_mu_B": 0, "atoms": [{"atom": "Ga123", "bonds_angstrom": {"N112": 1.861, "N103": 1.862, "N139": 1.871}, "bond_angles_degrees": [118.1, 118.2, 119.1], "iao_charge": 0.89, "iao_charge_in_the_clean_stack": 0.85}, {"atom": "Ga127", "bonds_angstrom": {"N108": 1.86, "N101": 1.863, "N143": 1.871}, "bond_angles_degrees": [118.1, 118.2, 119.2], "iao_charge": 0.89, "iao_charge_in_the_clean_stack": 0.85}, {"atom": "Ga119", "bonds_angstrom": {"N107": 1.86, "N109": 1.862, "N135": 1.869}, "bond_angles_degrees": [118.0, 118.1, 119.4], "iao_charge": 0.89, "iao_charge_in_the_clean_stack": 0.85}, {"atom": "Ga83", "bonds_angstrom": {"N79": 1.867, "N75": 1.868, "N71": 1.868}, "bond_angles_degrees": [119.8, 119.8, 119.8], "iao_charge": 0.88, "iao_charge_in_the_clean_stack": 0.85}], "distances_across_the_defect_angstrom": {"Ga123–Ga127": 3.88, "Ga127–Ga119": 3.88, "Ga123–Ga119": 3.88, "Ga119–Ga83": 3.98, "Ga123–Ga83": 3.98, "Ga127–Ga83": 3.98}, "largest_move_of_a_host_atom_angstrom": {"within 5 Å": 0.57, "beyond": 0.11}, "localised_orbitals": [{"eV": 1.37, "spin": "both", "filling": 0.0, "share_on_the_near_atoms": 0.85, "largest_shares": {"Ga123": 0.15, "Ga127": 0.15, "Ga119": 0.15, "Ga83": 0.08}}, {"eV": 3.76, "spin": "both", "filling": 0.0, "share_on_the_near_atoms": 0.57, "largest_shares": {"Ga127": 0.17, "Ga123": 0.07, "Ga119": 0.06, "N101": 0.04}}, {"eV": 3.86, "spin": "both", "filling": 0.0, "share_on_the_near_atoms": 0.63, "largest_shares": {"Ga119": 0.15, "Ga123": 0.15, "N109": 0.05, "N112": 0.04}}], "included_correction_for_periodic_images_eV": 0.82, "near_atoms_angstrom": {"Ga123": [0.0, -2.24, 0.77], "Ga127": [-1.94, 1.12, 0.77], "Ga119": [1.94, 1.12, 0.76], "Ga83": [0.0, 0.0, -2.52], "N135": [1.6, 0.92, 2.59], "N143": [-1.6, 0.92, 2.59], "N139": [0.0, -1.85, 2.6], "N108": [-3.19, -0.01, -0.02], "N107": [3.19, -0.01, -0.02], "N112": [-1.6, -2.76, -0.02], "N103": [1.6, -2.76, -0.02], "N101": [-1.59, 2.77, -0.02], "N109": [1.59, 2.77, -0.02], "N71": [1.62, 0.93, -2.61], "N79": [-1.61, 0.93, -2.61], "N75": [0.0, -1.87, -2.61], "Ga147": [0.0, 0.0, 3.23]}}, "change of HSE06's formation energy in a cell of twice the area, eV": 0.05}, {"charge": "+2", "formation_energy_eV": {"HSE06": 0.65, "HISS": 0.22, "r²SCAN": 1.94}, "in_HSE06": {"net_spin_moment_mu_B": 1, "atoms": [{"atom": "Ga123", "bonds_angstrom": {"N112": 1.892, "N103": 1.893, "N139": 1.901}, "bond_angles_degrees": [114.4, 114.4, 114.9], "iao_charge": 0.77, "iao_charge_in_the_clean_stack": 0.85}, {"atom": "Ga127", "bonds_angstrom": {"N108": 1.891, "N101": 1.894, "N143": 1.901}, "bond_angles_degrees": [114.4, 114.5, 115.0], "iao_charge": 0.77, "iao_charge_in_the_clean_stack": 0.85}, {"atom": "Ga119", "bonds_angstrom": {"N107": 1.891, "N109": 1.892, "N135": 1.898}, "bond_angles_degrees": [114.4, 114.4, 115.1], "iao_charge": 0.78, "iao_charge_in_the_clean_stack": 0.85}, {"atom": "Ga83", "bonds_angstrom": {"N79": 1.879, "N75": 1.879, "N71": 1.879}, "bond_angles_degrees": [117.5, 117.5, 117.5], "iao_charge": 0.83, "iao_charge_in_the_clean_stack": 0.85}], "distances_across_the_defect_angstrom": {"Ga123–Ga127": 3.51, "Ga123–Ga119": 3.51, "Ga127–Ga119": 3.51, "Ga119–Ga83": 3.62, "Ga123–Ga83": 3.62, "Ga127–Ga83": 3.62}, "largest_move_of_a_host_atom_angstrom": {"within 5 Å": 0.34, "beyond": 0.03}, "hirshfeld_spins": {"Ga123": 0.15, "Ga127": 0.15, "Ga119": 0.15, "Ga83": 0.09}, "hyperfine_couplings_MHz": [{"atom": "Ga123", "isotope": "Ga-69", "isotropic": 78.0, "principal_values": [47.3, 47.5, 139.0]}, {"atom": "Ga127", "isotope": "Ga-69", "isotropic": 77.0, "principal_values": [46.4, 46.5, 138.0]}, {"atom": "Ga119", "isotope": "Ga-69", "isotropic": 73.1, "principal_values": [43.1, 43.3, 132.9]}, {"atom": "Ga83", "isotope": "Ga-69", "isotropic": -30.5, "principal_values": [-44.5, -44.4, -2.7]}], "localised_orbitals": [{"eV": -0.15, "spin": "up", "filling": 1.0, "share_on_the_near_atoms": 0.82, "largest_shares": {"Ga123": 0.14, "Ga127": 0.14, "Ga119": 0.14, "Ga83": 0.08}}, {"eV": 1.2, "spin": "down", "filling": 0.0, "share_on_the_near_atoms": 0.85, "largest_shares": {"Ga123": 0.15, "Ga127": 0.15, "Ga119": 0.15, "Ga83": 0.09}}, {"eV": 3.34, "spin": "up", "filling": 0.0, "share_on_the_near_atoms": 0.49, "largest_shares": {"Ga119": 0.14, "Ga123": 0.11, "N109": 0.04, "N112": 0.03}}, {"eV": 3.49, "spin": "up", "filling": 0.0, "share_on_the_near_atoms": 0.75, "largest_shares": {"Ga127": 0.25, "Ga123": 0.12, "Ga119": 0.07, "N101": 0.06}}], "included_correction_for_periodic_images_eV": 0.37, "near_atoms_angstrom": {"Ga123": [0.0, -2.03, 0.7], "Ga127": [-1.76, 1.01, 0.7], "Ga119": [1.76, 1.01, 0.7], "Ga83": [0.0, 0.0, -2.3], "N135": [1.59, 0.92, 2.59], "N108": [-3.18, -0.01, -0.01], "N103": [1.6, -2.75, -0.01], "N112": [-1.59, -2.75, -0.01], "N143": [-1.59, 0.92, 2.59], "N101": [-1.58, 2.76, -0.01], "N107": [3.18, -0.01, -0.02], "N139": [0.0, -1.84, 2.59], "N109": [1.58, 2.76, -0.01], "N71": [1.61, 0.93, -2.6], "N79": [-1.61, 0.93, -2.6], "N75": [0.0, -1.85, -2.6], "Ga147": [0.0, 0.0, 3.23]}}, "change of HSE06's formation energy in a cell of twice the area, eV": 0.03}, {"charge": "+1", "formation_energy_eV": {"HSE06": 1.07, "HISS": 1.08, "r²SCAN": 1.83}, "in_HSE06": {"net_spin_moment_mu_B": 0, "atoms": [{"atom": "Ga123", "bonds_angstrom": {"N112": 1.929, "N103": 1.93, "N139": 1.939}, "bond_angles_degrees": [109.8, 109.9, 110.3], "iao_charge": 0.69, "iao_charge_in_the_clean_stack": 0.85}, {"atom": "Ga127", "bonds_angstrom": {"N108": 1.929, "N101": 1.93, "N143": 1.939}, "bond_angles_degrees": [109.9, 109.9, 110.4], "iao_charge": 0.69, "iao_charge_in_the_clean_stack": 0.85}, {"atom": "Ga119", "bonds_angstrom": {"N107": 1.929, "N109": 1.929, "N135": 1.936}, "bond_angles_degrees": [109.9, 109.9, 110.5], "iao_charge": 0.69, "iao_charge_in_the_clean_stack": 0.85}, {"atom": "Ga83", "bonds_angstrom": {"N79": 1.91, "N75": 1.91, "N71": 1.91}, "bond_angles_degrees": [112.8, 112.9, 112.9], "iao_charge": 0.75, "iao_charge_in_the_clean_stack": 0.85}], "distances_across_the_defect_angstrom": {"Ga123–Ga127": 3.19, "Ga123–Ga119": 3.2, "Ga127–Ga119": 3.2, "Ga123–Ga83": 3.27, "Ga119–Ga83": 3.27, "Ga127–Ga83": 3.27}, "largest_move_of_a_host_atom_angstrom": {"within 5 Å": 0.1, "beyond": 0.01}, "localised_orbitals": [{"eV": -0.2, "spin": "both", "filling": 1.0, "share_on_the_near_atoms": 0.76, "largest_shares": {"Ga123": 0.12, "Ga127": 0.11, "Ga119": 0.11, "Ga83": 0.08}}, {"eV": 3.58, "spin": "both", "filling": 0.0, "share_on_the_near_atoms": 0.51, "largest_shares": {"Ga119": 0.14, "Ga123": 0.1, "Ga127": 0.04, "N109": 0.04}}, {"eV": 3.67, "spin": "both", "filling": 0.0, "share_on_the_near_atoms": 0.72, "largest_shares": {"Ga83": 0.26, "Ga127": 0.07, "Ga123": 0.07, "Ga119": 0.06}}, {"eV": 3.72, "spin": "both", "filling": 0.0, "share_on_the_near_atoms": 0.75, "largest_shares": {"Ga127": 0.22, "Ga123": 0.14, "Ga119": 0.08, "N101": 0.06}}], "included_correction_for_periodic_images_eV": 0.1, "near_atoms_angstrom": {"Ga123": [0.0, -1.84, 0.64], "Ga127": [-1.6, 0.92, 0.64], "Ga119": [1.6, 0.92, 0.64], "Ga83": [0.0, 0.0, -2.06], "N135": [1.58, 0.92, 2.57], "N103": [1.58, -2.74, -0.01], "N112": [-1.58, -2.74, -0.01], "N139": [0.0, -1.83, 2.58], "N101": [-1.58, 2.74, -0.01], "N143": [-1.58, 0.91, 2.58], "N108": [-3.16, 0.0, -0.01], "N109": [1.58, 2.74, -0.01], "N107": [3.17, 0.0, -0.01], "N71": [1.59, 0.92, -2.58], "N79": [-1.59, 0.92, -2.58], "N75": [0.0, -1.84, -2.58], "Ga147": [0.0, 0.0, 3.24]}}, "change of HSE06's formation energy in a cell of twice the area, eV": 0.01}, {"charge": "0", "formation_energy_eV": {"HSE06": 4.18, "HISS": 4.7, "r²SCAN": 4.26}, "in_HSE06": {"net_spin_moment_mu_B": 1, "atoms": [{"atom": "Ga123", "bonds_angstrom": {"N112": 1.949, "N139": 1.961, "N103": 1.995}, "bond_angles_degrees": [105.4, 105.9, 111.2], "iao_charge": 0.61, "iao_charge_in_the_clean_stack": 0.85}, {"atom": "Ga127", "bonds_angstrom": {"N108": 1.948, "N143": 1.962, "N101": 1.996}, "bond_angles_degrees": [105.3, 106.0, 110.9], "iao_charge": 0.62, "iao_charge_in_the_clean_stack": 0.85}, {"atom": "Ga119", "bonds_angstrom": {"N107": 1.946, "N109": 1.947, "N135": 2.004}, "bond_angles_degrees": [105.6, 105.8, 110.7], "iao_charge": 0.62, "iao_charge_in_the_clean_stack": 0.85}, {"atom": "Ga83", "bonds_angstrom": {"N71": 1.942, "N79": 1.96, "N75": 1.962}, "bond_angles_degrees": [105.1, 110.9, 110.9], "iao_charge": 0.63, "iao_charge_in_the_clean_stack": 0.85}], "distances_across_the_defect_angstrom": {"Ga123–Ga127": 2.93, "Ga119–Ga83": 2.95, "Ga127–Ga119": 3.13, "Ga123–Ga119": 3.14, "Ga127–Ga83": 3.18, "Ga123–Ga83": 3.19}, "largest_move_of_a_host_atom_angstrom": {"within 5 Å": 0.15, "beyond": 0.04}, "hirshfeld_spins": {"Ga83": 0.15, "Ga123": 0.14, "Ga127": 0.13, "Ga119": 0.12}, "hyperfine_couplings_MHz": [{"atom": "Ga83", "isotope": "Ga-69", "isotropic": 802.3, "principal_values": [763.9, 767.5, 875.6]}, {"atom": "Ga123", "isotope": "Ga-69", "isotropic": 760.0, "principal_values": [725.2, 726.4, 828.5]}, {"atom": "Ga127", "isotope": "Ga-69", "isotropic": 657.1, "principal_values": [625.3, 625.5, 720.5]}, {"atom": "Ga119", "isotope": "Ga-69", "isotropic": 627.5, "principal_values": [598.1, 598.3, 686.0]}], "localised_orbitals": [{"eV": -0.25, "spin": "up", "filling": 1.0, "share_on_the_near_atoms": 0.49, "largest_shares": {"Ga127": 0.06, "Ga119": 0.06, "Ga123": 0.06, "Ga83": 0.05}}, {"eV": 0.02, "spin": "down", "filling": 1.0, "share_on_the_near_atoms": 0.74, "largest_shares": {"Ga119": 0.11, "Ga127": 0.11, "Ga123": 0.11, "Ga83": 0.09}}, {"eV": 2.52, "spin": "up", "filling": 1.0, "share_on_the_near_atoms": 0.84, "largest_shares": {"Ga83": 0.15, "Ga123": 0.14, "Ga127": 0.13, "Ga119": 0.12}}, {"eV": 3.73, "spin": "down", "filling": 0.0, "share_on_the_near_atoms": 0.69, "largest_shares": {"Ga123": 0.12, "Ga119": 0.11, "Ga83": 0.11, "Ga127": 0.1}}, {"eV": 3.95, "spin": "up", "filling": 0.0, "share_on_the_near_atoms": 0.38, "largest_shares": {"Ga83": 0.08, "Ga119": 0.07, "Ga127": 0.03, "Ga123": 0.03}}, {"eV": 4.16, "spin": "up", "filling": 0.0, "share_on_the_near_atoms": 0.68, "largest_shares": {"Ga127": 0.14, "Ga123": 0.13, "Ga119": 0.09, "Ga83": 0.06}}], "included_correction_for_periodic_images_eV": 0.0, "near_atoms_angstrom": {"Ga119": [1.55, 0.9, 0.5], "Ga127": [-1.57, 0.78, 0.68], "Ga123": [-0.11, -1.76, 0.68], "Ga83": [0.1, 0.06, -1.93], "N135": [1.55, 0.9, 2.51], "N101": [-1.57, 2.67, 0.02], "N103": [1.52, -2.7, 0.02], "N75": [0.0, -1.79, -2.56], "N79": [-1.55, 0.91, -2.56], "N107": [3.19, 0.0, -0.02], "N109": [1.6, 2.78, -0.02], "N108": [-3.21, -0.02, 0.0], "N143": [-1.61, 0.91, 2.63], "N112": [-1.63, -2.78, 0.0], "N139": [-0.02, -1.86, 2.64], "Ga147": [-0.01, -0.01, 3.23], "N71": [1.66, 0.96, -2.65]}}, "change of HSE06's formation energy in a cell of twice the area, eV": 0.01}, {"charge": "−1", "formation_energy_eV": {"HSE06": 7.34, "HISS": 8.37, "r²SCAN": 6.85}, "in_HSE06": {"net_spin_moment_mu_B": 0, "atoms": [{"atom": "Ga123", "bonds_angstrom": {"N112": 1.972, "N139": 1.987, "N103": 2.078, "Ga127": 2.665}, "bond_angles_degrees": [98.0, 98.1, 101.2, 101.8, 111.9, 144.8], "iao_charge": 0.54, "iao_charge_in_the_clean_stack": 0.85}, {"atom": "Ga127", "bonds_angstrom": {"N108": 1.968, "N143": 1.988, "N101": 2.085, "Ga123": 2.665}, "bond_angles_degrees": [97.6, 98.1, 100.8, 101.7, 111.6, 145.5], "iao_charge": 0.54, "iao_charge_in_the_clean_stack": 0.85}, {"atom": "Ga119", "bonds_angstrom": {"N107": 1.967, "N109": 1.969, "N135": 2.101, "Ga83": 2.67}, "bond_angles_degrees": [97.8, 98.2, 101.1, 101.4, 110.3, 145.9], "iao_charge": 0.55, "iao_charge_in_the_clean_stack": 0.85}, {"atom": "Ga83", "bonds_angstrom": {"N71": 1.972, "N79": 2.01, "N75": 2.016, "Ga119": 2.67}, "bond_angles_degrees": [81.7, 99.1, 109.3, 109.3, 126.9, 126.9], "iao_charge": 0.54, "iao_charge_in_the_clean_stack": 0.85}], "distances_across_the_defect_angstrom": {"Ga123–Ga127": 2.67, "Ga119–Ga83": 2.67, "Ga127–Ga119": 3.09, "Ga123–Ga119": 3.11, "Ga127–Ga83": 3.14, "Ga123–Ga83": 3.15}, "new_bonds_angstrom": {"Ga83–Ga119": 2.67, "Ga123–Ga127": 2.67}, "largest_move_of_a_host_atom_angstrom": {"within 5 Å": 0.3, "beyond": 0.07}, "localised_orbitals": [{"eV": 0.07, "spin": "both", "filling": 1.0, "share_on_the_near_atoms": 0.59, "largest_shares": {"Ga127": 0.08, "Ga119": 0.07, "Ga123": 0.07, "Ga83": 0.06}}, {"eV": 2.62, "spin": "both", "filling": 1.0, "share_on_the_near_atoms": 0.84, "largest_shares": {"Ga83": 0.14, "Ga123": 0.13, "Ga127": 0.13, "Ga119": 0.13}}, {"eV": 4.77, "spin": "both", "filling": 0.0, "share_on_the_near_atoms": 0.55, "largest_shares": {"Ga123": 0.12, "Ga127": 0.11, "Ga119": 0.06, "N101": 0.05}}, {"eV": 4.8, "spin": "both", "filling": 0.0, "share_on_the_near_atoms": 0.4, "largest_shares": {"Ga119": 0.09, "Ga83": 0.08, "N135": 0.04, "Ga123": 0.03}}], "included_correction_for_periodic_images_eV": 0.08, "near_atoms_angstrom": {"Ga119": [1.51, 0.88, 0.36], "Ga127": [-1.55, 0.64, 0.72], "Ga123": [-0.23, -1.68, 0.72], "Ga83": [0.19, 0.12, -1.84], "N135": [1.53, 0.89, 2.46], "N101": [-1.56, 2.61, 0.05], "N103": [1.47, -2.66, 0.04], "N75": [0.01, -1.76, -2.55], "N79": [-1.52, 0.9, -2.55], "Ga147": [-0.03, -0.02, 3.22], "N107": [3.22, 0.0, -0.04], "N109": [1.62, 2.81, -0.04], "N108": [-3.25, -0.04, 0.0], "N143": [-1.64, 0.91, 2.68], "N112": [-1.67, -2.82, 0.0], "N139": [-0.03, -1.88, 2.69], "N71": [1.72, 1.0, -2.71]}}, "change of HSE06's formation energy in a cell of twice the area, eV": 0.03, "higher_forms_without_the_electronic_search": {"r²SCAN": [{"eV_higher": 0.03, "net_spin_moment_mu_B": 0, "new_bonds_angstrom": {"Ga83–Ga127": 2.66, "Ga119–Ga123": 2.65}}]}}], "to_add_to_HSE06's_formation_energies_eV": {"with N from GaN that is in equilibrium with the element Ga": -1.12}, "HSE06's levels beyond that range, without the electronic search, eV": {"−1/−2": 4.24}, "charges_tried_and_not_held": {"r²SCAN": {"−2": "an electron lay in the stack's own empty states, wholly or in part", "−3": "an electron lay in the stack's own empty states, wholly or in part", "−4": "an electron lay in the stack's own empty states, wholly or in part"}}, "agreement_of_the_functionals": {"formation_energies_of_one_sign": "4 of 5"}, "run_times": ["r²SCAN relaxation in our DFT code, 15 runs (319 to 320 atoms): 85 to 825 s each on 16 vCPUs (AMD EPYC, AMD EPYC 9755, Intel Xeon, Intel Xeon 6975P-C, Intel Xeon Platinum 8488C).", "search of the defect's forms with the learned potential PET-MAD, 2 runs (319 atoms): 312 to 417 s each on 16 vCPUs (AMD EPYC).", "r²SCAN single point with a search for lower states in our DFT code, 6 runs (319 to 320 atoms): 108 to 493 s each on 32 vCPUs (AMD EPYC, Intel Xeon).", "r²SCAN rough single points on the proposed forms in our DFT code, 4 runs (319 atoms): 142 to 365 s each on 16 vCPUs (AMD EPYC, Intel Xeon).", "r²SCAN relaxation in our DFT code, 14 runs (319 atoms): 188 to 718 s each on 32 vCPUs (AMD EPYC, AMD EPYC 9755, Intel Xeon).", "r²SCAN relaxation in our DFT code (319 atoms): 11 s on one H100.", "relaxations with a learned potential, and not DFT, 10 runs (319 atoms): 6 to 11 s each on one shared H100.", "HSE06 relaxation in our DFT code, 7 runs (319 to 320 atoms): 271 to 1,144 s each on 32 vCPUs (AMD EPYC, AMD EPYC 9755).", "HSE06 single point with a search for lower states in our DFT code (320 atoms): 49 s on one H200.", "HSE06 single point with a search for lower states in our DFT code, 13 runs (319 atoms): 48 to 91 s each on one H100.", "HISS single point with a search for lower states in our DFT code, 5 runs (319 atoms): 65 to 80 s each on one H100.", "HISS single point with a search for lower states in our DFT code (320 atoms): 75 s on one H200.", "TASK single point with a search for lower states in our DFT code, 6 runs (319 to 320 atoms): 121 to 541 s each on 32 vCPUs (AMD EPYC, Intel Xeon).", "HSE06 relaxation in our DFT code (640 atoms): 41 s on one H200.", "HSE06 relaxation in our DFT code, 5 runs (639 atoms): 45 to 104 s each on one H100."]}